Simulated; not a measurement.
{"material": "amorphous As₄₁Se₅₉", "nominal_atomic_percent": {"As": 41.0, "Se": 59.0}, "how_its_cells_were_made": "A learned potential (a NEP) cooled 6 melts of about 100 atoms (starting temperature 1200 K) at 0.7 K/ps, under 0.3 GPa, and another, PET-MAD, annealed them. VASP, in r²SCAN+rVV10 without spin, then relaxed each glass's atoms and volume at 0 K. The melts were cooled under a load, which was chosen to bring six trial glasses near their measured densities. So fast a quench leaves more disorder than a real glass has, and the composition may really crystallise or unmix.", "cell": "Number 6 of 6. One cell's values scatter about the glass's.", "atoms_in_the_cell": {"As": 42, "Se": 60}, "structure": {"method": "A learned potential's quench, last relaxed in r²SCAN+rVV10 by our DFT code.", "cubic_cell_side_angstrom": 14.376, "positions_angstrom": {"As": [[13.78, 1.04, 5.1], [0.29, 8.99, 3.08], [2.69, 8.29, 9.29], [4.07, 13.98, 11.05], [8.04, 2.12, 10.43], [8.77, 7.29, 1.03], [5.59, 7.3, 7.12], [7.7, 5.1, 4.02], [11.59, 10.95, 10.36], [13.56, 3.23, 12.79], [3.77, 9.32, 2.97], [7.24, 5.95, 10.11], [12.58, 3.26, 8.13], [2.33, 11.54, 8.63], [12.34, 7.28, 4.48], [8.1, 0.27, 2.85], [12.14, 14.33, 11.84], [3.11, 5.75, 2.17], [2.9, 11.29, 1.62], [11.4, 13.86, 7.65], [1.84, 7.28, 12.67], [7.3, 11.53, 13.96], [5.68, 8.32, 14.02], [7.15, 3.53, 7.3], [8.15, 3.84, 1.91], [9.88, 4.56, 11.94], [1.61, 14.21, 2.52], [9.32, 10.76, 2.65], [5.02, 0.68, 1.48], [13.65, 9.3, 13.32], [0.73, 3.03, 2.44], [10.6, 10.66, 6.77], [7.45, 13.39, 9.41], [0.36, 14.27, 7.96], [2.59, 1.85, 13.7], [6.86, 10.81, 7.16], [6.04, 0.14, 7.59], [5.31, 4.28, 4.0], [12.47, 7.07, 8.21], [11.22, 11.3, 13.8], [10.28, 6.16, 7.47], [5.28, 5.68, 11.77]], "Se": [[4.53, 2.8, 0.41], [12.61, 2.19, 0.37], [13.11, 12.77, 13.4], [0.53, 10.97, 1.68], [12.78, 5.14, 9.62], [7.81, 3.36, 12.49], [7.24, 0.3, 0.59], [3.24, 12.74, 3.5], [10.91, 1.44, 13.33], [13.87, 6.97, 13.67], [13.76, 6.45, 6.26], [6.43, 14.24, 11.47], [7.61, 9.38, 12.91], [10.52, 8.77, 1.88], [4.52, 7.99, 11.91], [9.37, 12.75, 6.87], [2.06, 9.31, 4.64], [7.14, 7.13, 2.87], [3.34, 1.87, 11.41], [1.49, 1.99, 8.42], [1.42, 3.95, 13.42], [0.94, 5.28, 3.12], [0.84, 12.98, 9.96], [1.56, 9.66, 12.5], [6.02, 1.24, 3.64], [10.32, 12.52, 1.3], [13.88, 13.58, 3.53], [4.97, 3.58, 6.28], [1.92, 12.93, 6.7], [12.66, 11.88, 7.08], [2.24, 1.74, 3.88], [9.85, 11.91, 11.9], [9.05, 6.77, 11.44], [10.04, 5.25, 1.31], [9.82, 3.62, 9.72], [6.21, 5.94, 13.98], [11.0, 4.07, 6.48], [6.0, 2.92, 9.32], [3.44, 6.5, 7.83], [1.02, 9.57, 8.09], [14.21, 1.18, 11.65], [0.37, 3.51, 6.99], [1.3, 6.67, 10.39], [2.74, 7.95, 1.26], [5.06, 11.24, 13.0], [13.07, 2.91, 3.74], [4.11, 6.37, 4.26], [10.08, 9.71, 8.96], [8.0, 1.32, 6.75], [3.58, 13.07, 13.27], [4.87, 9.54, 6.57], [6.27, 11.33, 9.43], [11.43, 0.72, 5.57], [10.13, 7.42, 5.45], [12.24, 8.88, 11.38], [9.6, 2.15, 2.83], [7.02, 10.73, 1.88], [5.89, 12.72, 6.01], [12.87, 9.65, 4.56], [6.68, 8.07, 9.15]]}}, "density": {"method": "The volume that VASP's r²SCAN+rVV10 gave after the learned potential's quench.", "known_error": "It was about 4% under the measured density in 32 chalcogenide glasses and films.", "g_per_cm3": 4.41}, "thermal_conductivity": {"method": "Calculated by the harmonic theory of Allen and Feldman, in r²SCAN+rVV10 without spin, by our plane-wave PAW DFT code. That relaxed the cell's atoms again at its volume, to 0.003 eV/Å, and found its force constants by perturbation theory, at 300 eV and Γ. They were interpolated to 4×4×4 wavevectors, with the long-ranged forces of the Born charges. A mode's diffusivity sums its couplings to the others by the heat flux, and we gave that sum's delta function a Gaussian's standard deviation of 0.38 meV, which is four spacings of the lower half of the modes. The modes have Bose–Einstein statistics, and the structure is frozen at every temperature. Anharmonicity, the long free paths of sound waves, any electrons' heat and a film's interfaces are left out.", "known_error": "It usually reads low, and it failed its check on changes. For about 35 chalcogenide glasses and films at room temperature, it gave a median of about 0.75 of the measured value, and 0.6 to 1.15 for eight in ten. Most bulk selenides read about 0.7, as did Ge₂Sb₂Te₅, the best-measured film, while one laboratory's films and two Te-rich glasses mostly read high. It followed the changes among bulk Ge–Ga–Se glasses, but among like tellurides it did worse than assuming none. Other temperatures are unchecked, and many such glasses soften or crystallise below 600 K.", "at_300_k_w_per_m_k": 0.137, "along_x_y_and_z_at_300_k_w_per_m_k": [0.128, 0.177, 0.108], "by_temperature_w_per_m_k": {"100 K": 0.121, "150 K": 0.13, "200 K": 0.134, "250 K": 0.136, "300 K": 0.137, "400 K": 0.139, "500 K": 0.139, "600 K": 0.139}}, "dielectric_response": {"method": "Perturbation theory in r²SCAN+rVV10 by our DFT code, on one shifted k-point, with the ions' part from the harmonic modes at Γ. One soft mode can dominate that part in a cell.", "known_error": "These weren't checked against measurements, and defect levels in a quenched cell's gap can inflate them. In 99 chalcogenide cells the electronic constant was a median 6% above that of a method in VASP, and the static one 9%.", "electronic_dielectric_constant": 7.81, "static_dielectric_constant": 10.6, "mean_born_charges_e": {"As": 1.53, "Se": -1.07}}, "run_times": ["r²SCAN+rVV10 relaxation, perturbation theory with a field and Allen–Feldman sums in our DFT code (102 atoms): 1,065 s on 16 vCPUs (AMD EPYC)."]}